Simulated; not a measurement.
{"formula": "Nb2FePd", "space_group": "P4/mmm", "property": "electric field gradients and quadrupole couplings", "method": {"name": "r²SCAN", "program": "our DFT code", "known_error": "In our tests on 74 crystals, none a known magnet or with a U, 83 quadrupole couplings lay typically 10% from the measured ones, but small ones can be far off, and in four salts with nearly degenerate d orbitals Fe's Mössbauer splittings were mostly 1.6 to 3 times too large."}, "notes": ["The gradients are for atoms at rest. Vzz is the tensor's principal value of largest size. A coupling is the size of eQVzz/h, for the isotope's tabulated quadrupole moment Q (Stone, IAEA, INDC(NDS)-0833, 2021).", "The gradient at Pd is what is left of large parts that cancel. In our repeats of gradients over 0.3 × 10²¹ V/m² that passed our other checks, our DFT code's and VASP's sizes differed by over a quarter at 3 of 36 sites of Pd and 12 of 55 of Pt.", "The gradients are those of the magnetic state, whose order, uneven filling of the orbitals or slight distortion can give a site a gradient or an asymmetry that the structure's symmetry forbids. Where it makes a site's atoms differ, the largest is given. An NQR line leaves out the hyperfine field of that order, which would split it.", "The remaining notes are on the crystal's structure and ground state.", "r²SCAN puts the magnetic metals Cr, Fe and Co too low in energy beside many of their compounds, so one that has been made can seem unstable, most of all where that element is among its competing phases.", "r²SCAN can give a metal moments that are too large, or that the real one lacks, and can choose the wrong order."], "caution": "Some of these results are doubtful; see the notes after them.", "structure": {"cell": {"a": 2.883, "c": 7.412}, "sites": [["Nb", "2g", 0, 0, 0.2252], ["Fe", "1c", 0.5, 0.5, 0], ["Pd", "1d", 0.5, 0.5, 0.5]], "relaxed_in": "r²SCAN", "starting_structure": "a calculated one from the Alexandria database"}, "values": {"sites": {"Nb": {"Vzz_1e21_V_per_m2": -0.87, "asymmetry": 0.0, "Vzz_axis": "along c", "isotope": "93Nb", "quadrupole_coupling_size_MHz": 6.74, "highest_NQR_line_MHz": 1.12}, "Fe": {"Vzz_1e21_V_per_m2": -0.6, "asymmetry": 0.0}, "Pd": {"Vzz_1e21_V_per_m2": -1.15, "asymmetry": 0.0, "isotope": "105Pd", "quadrupole_coupling_size_MHz": 18.4, "highest_NQR_line_MHz": 5.51}}}, "ground_state": {"method": "r²SCAN", "program": "our DFT code", "energy_above_hull_meV_per_atom": 95, "magnetic_order": "ferromagnetic"}, "notes_on_the_results": {"notes": ["By Löwdin's projections, Nb's d orbitals hold 4.38 electrons, and dxy + dx²−y² − (dxz + dyz)/2 − dz² is +0.14, with z along the axis of Vzz. These counts move charge from anions to cations, so they compare only between sites with like neighbours, and to about 0.03 electron. A positive imbalance makes Vzz more positive, but uneven p orbitals, which aren't counted, often outweigh it.", "At Fe and Pd, a coarser mesh of k-points may change the gradient by up to a quarter, or by 0.04 × 10²¹ V/m² where it is small."]}, "run_times": {"this_property": ["Our DFT code, r²SCAN single point with electric field gradients, 2 runs (4 atoms, spin-polarised): 33 s (6,272 k-points) and 1.9 min (16,038 k-points) on 16 vCPUs (Intel Xeon).", "Our DFT code, r²SCAN single point (4 atoms, 4,096 k-points, spin-polarised): 71 s on 4 vCPUs (AMD EPYC).", "Together these used 44 vCPU-minutes."]}}